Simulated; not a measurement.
{"formula": "KAg2SbS4", "space_group": "I-42m", "property": "relaxed structure and ground state", "method": {"name": "BEEF-vdW", "program": "VASP 6.6.1", "in_general": "The crystal is relaxed with density functional theory in VASP, a plane-wave PAW code, using BEEF-vdW, a nonlocal van der Waals functional that was trained on molecules, solids and surfaces, with spin. DFT starts from a learned potential's guess (PET-MAD or PET-OMat) where that lies near the starting structure, and from the starting structure too where the guess goes far. A few collinear magnetic orders are tried wherever a moment survives, and the relaxation keeps the starting symmetry unless such an order lowers it. All this is at 0 K, for perfectly ordered crystals, without zero-point energy, spin–orbit coupling or a Hubbard U. VASP gives the energies, forces and stresses, and our own optimiser moves the atoms and the cell, with the stress corrected for the finite cutoff."}, "values": {"volume_Å3_per_atom": 27.02, "density_g_per_cm3": 3.88, "formation_energy_eV_per_atom": -0.417, "band_gap_eV": 0.5, "least_direct_gap_eV": 1.31, "magnetic_order": "none"}, "structure": {"cell": {"a": 6.981, "c": 8.869}, "sites": [["K", "2a", 0, 0, 0], ["Ag", "4d", 0, 0.5, 0.25], ["Sb", "2b", 0, 0, 0.5], ["S", "8i", 0.1978, 0.1978, 0.3463]], "relaxed_in": "BEEF-vdW", "starting_structure": "a measured one from the Crystallography Open Database", "before_relaxation": {"space_group": "I-42m", "cell": {"a": 6.886, "c": 8.438}, "sites": [["K", "2a", 0, 0, 0], ["Ag", "4d", 0, 0.5, 0.25], ["Sb", "2b", 0, 0, 0.5], ["S", "8i", 0.199, 0.199, 0.342]]}}, "measured": ["Measured at an unlisted temperature: a = 6.886 Å and c = 8.438 Å (Schimek et al., Journal of Solid State Chemistry, 1996; COD 1509659). The relaxed volume is 8.0% larger. In the measured cell, the relaxed fractional coordinates put every atom within 0.04 Å of its measured place."], "notes_on_the_results": {"notes": ["Relaxed KAg₂SbS₄: space group I-42m, 8 atoms in the primitive cell, 27.02 Å³ per atom, 3.88 g/cm³", "Neighbours: K has 8 S (4 at 3.28 and 4 at 3.64 Å) [KS₈ triangular dodecahedron]. Ag has 4 S at 2.66 Å [AgS₄, with angles of 96 and 143°]. Sb has 4 S at 2.38 Å [SbS₄ tetrahedron]. S has 1 Sb at 2.38 Å, 2 Ag at 2.66 Å and 2 K at 3.28 and 3.64 Å.", "Formation energy: −0.417 eV per atom, from bcc K (space group Im-3m), fcc Ag (space group Fm-3m), rhombohedral Sb (space group R-3m) and orthorhombic S₈ (space group Fddd).", "Magnetism: no moments survive from a start with parallel spins.", "Band gap (BEEF-vdW): 0.50 eV, indirect, from the zone-boundary point k = (0, 0, 1) to Γ. The least direct gap is 1.31 eV, at Γ. Here k is in the reciprocal axes of the conventional cell."]}, "run_times": {"this_calculation": ["VASP, BEEF-vdW single point, 3 runs (8 atoms): from 31 s (3×3×3 k-mesh, spin-polarised, light settings) to 49 s (128 k-points) on 16 vCPUs (Intel Xeon), summing to 2.1 min.", "The learned potential PET-OMat, finite-difference Hessian to precondition DFT's relaxation (8 atoms): 9 s on 4 vCPUs (AMD EPYC).", "VASP, BEEF-vdW relaxation (8 atoms, 75 k-points, 3 steps): 2.0 min on 16 vCPUs (AMD EPYC).", "VASP, BEEF-vdW single point with band energies (8 atoms, 5×5×5 k-mesh, bands at 66 k-points): 98 s on 16 vCPUs (Intel Xeon).", "Together these used 92 vCPU-minutes."]}}